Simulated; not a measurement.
{"formula": "RbNa2HgF8", "space_group": "P-1", "property": "relaxed structure and formation energy", "method": {"name": "r²SCAN", "program": "dft", "known_error": "On oxides and halides in our tests, it missed measured formation enthalpies by 0.07 eV per atom and volumes by 1% on average. Its competing phases and elements may have used any of our builds. Put on one zero, their energies agreed within 0.13 meV per atom in nine of ten, but about one magnetic run in fifty ended in another state."}, "notes": ["DFT took every step of the relaxation. No distortion of lower symmetry was looked for, except any that an order of spins or orbitals brings, so the crystal may be unstable against one.", "The values with spin–orbit coupling rest on a further run, with no atom moved and the spins started along c. All the others leave it out.", "The hull is built from a list of measured and predicted phases of these elements, in the same method. Most of those were relaxed by a learned potential and then loosely by DFT, which in a few left the potential's cell as it was.", "A label such as F1 counts that element's sites, in the structure's order.", "The formation energy is relative to bcc Rb, bcc Na, solid Hg and F₂ molecules.", "Our list of phases has no other structure of this formula, so none was compared.", "Its gap is called direct or indirect in the zone of the magnetic cell, which is twice as large as the crystal's primitive cell and folds its bands.", "The gap of a halide in r²SCAN is typically 25 to 35% too narrow, by our tests.", "r²SCAN can choose the wrong magnetic order, or give one to a crystal that really has none."], "caution": "Some of these results are doubtful; see the notes after them.", "structure": {"cell": {"a": 5.101, "b": 4.933, "c": 7.879, "alpha": 90.24, "beta": 90.19, "gamma": 91.41}, "sites": [["Rb", "1a", 0, 0, 0], ["Na", "2i", 0.4989, 0.4996, 0.7236], ["Hg", "1b", 0, 0, 0.5], ["F", "2i", 0.2271, 0.8506, 0.3042], ["F", "2i", 0.2496, 0.3397, 0.4988], ["F", "2i", 0.2315, 0.856, 0.6956], ["F", "2i", 0.3095, 0.4825, 0.9998]], "relaxed_in": "r²SCAN", "before_relaxation": {"source": "a calculated one from the Alexandria database", "space_group": "P-1", "cell": {"a": 5.061, "b": 5.194, "c": 7.968, "alpha": 92.08, "beta": 94.07, "gamma": 91.15}, "sites": [["Rb", "1a", 0, 0, 0], ["Na", "2i", 0.4901, 0.4962, 0.7242], ["Hg", "1b", 0, 0, 0.5], ["F", "2i", 0.1976, 0.8143, 0.3051], ["F", "2i", 0.255, 0.3251, 0.4856], ["F", "2i", 0.255, 0.8708, 0.7039], ["F", "2i", 0.3056, 0.4702, 0.9951]]}}, "values": {"formation_energy_eV_per_atom": -1.94, "energy_above_hull_meV_per_atom": 35, "cohesive_energy_eV_per_atom": 2.81, "band_gap_eV": 1.34, "gap_is_direct": true, "least_direct_gap_eV": 1.34, "density_g_per_cm3": 4.06, "volume_Å3_per_atom": 16.52, "magnetic_order": "antiferromagnetic", "kind_of_order_is_decided_in_this_method": true, "net_moment_μB_per_formula_unit": 0.0, "formation_energy_with_spin_orbit_eV_per_atom": -1.949, "band_gap_with_spin_orbit_eV": 1.28, "dimensions_of_bonding": 3, "is_polar": false, "nearest_neighbours_Å": {"F–F": 1.95, "Hg–F": 2.08, "Na–F": 2.26, "Rb–F": 2.77}, "neighbours": {"Rb": "8 F (4 at 2.77, 2 at 2.82 and 2 at 3.03 Å)", "Na": "6 F at 2.26 to 2.39 Å", "Hg": "6 F at 2.08 Å [HgF₆ octahedron, angles 84 to 96°]", "F1 and F3": "1 Hg at 2.08 Å, 1 Na at 2.26 Å and 1 Rb at 2.77 Å", "F2": "1 Hg at 2.08 Å and 2 Na at 2.30 and 2.31 Å", "F4": "1 F at 1.95 Å, 2 Na at 2.39 Å and 2 Rb at 2.82 and 3.03 Å"}, "shortest_distances_of_other_pairs_Å": {"Na–Na": 3.52, "Na–Hg": 3.91, "Rb–Hg": 3.94}, "lowest_mixture_of_other_formulas": [{"formula": "Rb2HgF6", "space_group": "P-3m1", "share_of_atoms": 0.375, "formation_energy_eV_per_atom": -2.011, "structure_is_from": "OQMD"}, {"formula": "NaF", "space_group": "Fm-3m", "share_of_atoms": 0.25, "formation_energy_eV_per_atom": -2.951, "structure_is_from": "the Materials Project"}, {"formula": "NaHgF4", "space_group": "I4/mcm", "share_of_atoms": 0.25, "formation_energy_eV_per_atom": -1.907, "structure_is_by_analogy": true}, {"formula": "F2", "space_group": "C2/c", "share_of_atoms": 0.125, "formation_energy_eV_per_atom": -0.048, "structure_is_from": "the Materials Project"}], "energy_above_that_mixture_meV_per_atom": 35}, "notes_on_the_results": {"notes": ["The crystal's structure is within 0.1 Å of space group P2/m.", "Through its 6 F, Na shares edges with 2 Na, and corners with 4 Hg. Through its 6 F, Hg shares corners with 8 Na. That count leaves out Rb.", "Started from a learned potential's guess instead, DFT relaxes the crystal into another form, which isn't clearly lower."]}, "run_times": {"relaxation_and_ground_state": ["The learned potential PET-MAD, first guess at the structure, which DFT may not use (12 atoms): 14 s on 4 vCPUs (AMD EPYC).", "r²SCAN single point, 6 runs (12 atoms): from 7 s (36 k-points, light settings) to 16 s (60 k-points, spin-polarised) on 4 vCPUs (Intel Xeon), summing to 71 s.", "r²SCAN single point, 36 runs (spin-polarised): from 4 s (24 atoms, 16 k-points, light settings) to 34 s (24 atoms, 128 k-points) on 16 vCPUs, summing to 7.7 min.", "r²SCAN relaxation, 12 runs (spin-polarised): from 5 s (24 atoms, 36 k-points, 2 steps) to 89 s (24 atoms, 120 k-points, 13 steps) on 16 vCPUs, summing to 5.1 min.", "r²SCAN single point with band energies, 3 runs (24 atoms, spin-polarised): from 14 s (16 k-points, bands at 14 k-points) to 80 s (96 k-points, bands at 106 k-points) on 16 vCPUs, summing to 1.9 min.", "r²SCAN+SOC single point with band energies (24 atoms, 16 k-points, bands at 14 k-points): 45 s on 16 vCPUs (Intel Xeon).", "Together these used 4.2 vCPU-hours."]}}